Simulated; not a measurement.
{"material": "amorphous Si₅₀K₂₉Na₂₁ oxide", "nominal_atomic_percent": {"K": 12.89, "Na": 9.33, "O": 55.56, "Si": 22.22}, "how_its_cells_were_made": "The learned potential PET-MAD-S 1.6 cooled 6 melts of about 99 atoms (starting temperature 3500 to 4200 K) at 76 to 92 K/ps, with its pressure corrected to DFT's, to 45% of their starting temperature, and then to 300 K in a few ps. VASP, in r²SCAN+rVV10 without spin, then relaxed each glass's atoms and volume at 0 K. Springs kept the hot anions from pairing. So fast a quench leaves more disorder than a real glass has, and the composition may really crystallise or unmix.", "cell": "Number 2 of 6. One cell's values scatter about the glass's.", "atoms_in_the_cell": {"K": 13, "Na": 9, "O": 55, "Si": 22}, "structure": {"method": "A learned potential's quench, last relaxed in r²SCAN+rVV10 by our DFT code.", "cubic_cell_side_angstrom": 11.387, "positions_angstrom": {"K": [[10.1, 5.29, 10.11], [8.34, 2.8, 7.77], [8.7, 5.7, 4.0], [4.63, 0.77, 0.98], [8.54, 2.99, 0.52], [4.09, 1.46, 7.19], [11.28, 10.99, 5.78], [7.44, 1.16, 4.4], [9.44, 8.38, 1.14], [5.3, 3.53, 10.48], [10.65, 7.14, 7.37], [4.25, 6.74, 2.83], [10.7, 0.79, 8.74]], "Na": [[2.18, 3.89, 1.54], [5.08, 9.6, 6.34], [0.34, 9.26, 9.96], [9.09, 8.93, 4.7], [10.96, 5.53, 1.63], [1.34, 8.26, 1.51], [5.42, 8.57, 9.72], [2.99, 11.36, 9.73], [6.5, 9.23, 3.48]], "O": [[10.69, 3.7, 4.32], [8.23, 9.22, 7.67], [10.98, 0.14, 1.38], [8.38, 7.14, 6.02], [6.35, 4.17, 4.05], [11.04, 7.31, 2.92], [11.18, 8.5, 5.35], [1.24, 5.47, 8.0], [4.3, 9.29, 3.96], [6.49, 11.16, 7.79], [2.83, 6.38, 9.85], [2.7, 9.56, 6.06], [5.61, 5.8, 8.93], [1.99, 8.0, 3.96], [4.16, 3.69, 2.75], [3.83, 9.61, 8.42], [8.03, 6.83, 8.67], [1.17, 4.46, 10.78], [8.96, 0.28, 6.76], [6.83, 10.35, 10.42], [9.48, 1.68, 2.85], [1.83, 2.93, 8.74], [4.09, 3.7, 5.39], [3.08, 1.64, 4.09], [11.33, 3.3, 1.81], [8.7, 5.61, 1.22], [10.7, 3.64, 8.24], [1.35, 10.63, 8.1], [3.11, 2.67, 11.14], [1.12, 3.59, 6.27], [6.95, 7.41, 2.23], [7.94, 0.94, 9.74], [0.74, 1.68, 10.86], [7.12, 10.13, 5.47], [0.45, 7.04, 10.94], [0.52, 5.97, 5.06], [0.48, 1.45, 3.84], [6.37, 2.36, 2.02], [3.66, 6.42, 7.31], [6.83, 6.7, 11.03], [5.86, 5.33, 6.31], [6.31, 2.65, 6.28], [1.95, 10.64, 3.82], [1.92, 4.05, 3.88], [9.13, 10.39, 3.03], [2.03, 1.01, 1.78], [1.62, 10.54, 11.36], [2.39, 6.12, 1.11], [5.13, 1.0, 9.69], [6.02, 7.73, 7.27], [1.7, 8.02, 8.03], [7.69, 4.42, 9.83], [8.41, 0.28, 0.85], [6.09, 4.99, 1.52], [9.64, 10.18, 10.39]], "Si": [[2.41, 9.51, 7.69], [0.98, 0.46, 0.59], [10.85, 2.56, 3.1], [5.83, 3.73, 2.53], [0.68, 4.38, 4.92], [1.87, 0.79, 3.37], [2.38, 6.58, 8.31], [2.8, 9.35, 4.45], [1.72, 6.06, 11.06], [9.51, 0.19, 2.08], [5.26, 6.29, 7.44], [7.21, 6.21, 1.21], [3.31, 3.26, 4.06], [6.46, 0.23, 9.35], [7.71, 7.73, 7.3], [0.41, 7.5, 4.31], [1.75, 2.94, 10.41], [5.73, 3.9, 5.55], [8.36, 11.01, 10.73], [0.8, 3.89, 7.85], [7.78, 10.61, 6.84], [7.12, 5.87, 9.65]]}}, "density": {"method": "The volume that VASP's r²SCAN+rVV10 gave after the learned potential's quench.", "known_error": "It was 4% from the measured density (root mean square) in 45 oxide glasses and dense films.", "g_per_cm3": 2.49}, "thermal_conductivity": {"method": "Calculated by the harmonic theory of Allen and Feldman, in r²SCAN+rVV10 without spin, by our plane-wave PAW DFT code. That relaxed the cell's atoms again at its volume, to 0.003 eV/Å, and found its force constants by perturbation theory, at 500 eV and Γ. They were interpolated to 4×4×4 wavevectors, with the long-ranged forces of the Born charges. A mode's diffusivity sums its couplings to the others by the heat flux, and we gave that sum's delta function a Gaussian's standard deviation of 1.1 meV, which is four spacings of the lower half of the modes. The modes have Bose–Einstein statistics, and the structure is frozen at every temperature. Anharmonicity, the long free paths of sound waves, any electrons' heat and a film's interfaces are left out.", "known_error": "It usually reads low, and it failed its check on films. For about 55 bulk oxide glasses at room temperature, it gave a median 0.8 of the measured value, and 0.65 to 1.1 for eight in ten. About a quarter of those were measured as diffusivities, which we multiplied by our own heat capacities. For 19 oxide and nitride films the median was 0.8 too, but that range was 0.5 to 1.6, and it predicted the changes between one laboratory's films no better than assuming none. In–Zn and In–Ga–Zn oxides read 0.45 to 0.75, and no oxide of Hf or Zr could be checked. Other temperatures are nearly unchecked, and the cold values can be much lower still, as Si₃N₄'s was at 100 K.", "at_300_k_w_per_m_k": 0.681, "along_x_y_and_z_at_300_k_w_per_m_k": [0.616, 0.65, 0.777], "by_temperature_w_per_m_k": {"100 K": 0.412, "150 K": 0.525, "200 K": 0.596, "250 K": 0.645, "300 K": 0.681, "400 K": 0.731, "500 K": 0.762, "600 K": 0.783}}, "dielectric_response": {"method": "Perturbation theory in r²SCAN+rVV10 by our DFT code, on a shifted 2×2×2 mesh, with the ions' part from the harmonic modes at Γ. One soft mode can dominate that part in a cell.", "known_error": "These weren't themselves checked against measurements. In 356 oxide cells both constants were a median 2% above those of a method in VASP, whose static constant erred by about 25% against measured oxides. That one was 1.6 to 1.8 times too high for five of nine films with much La or Zr, and only 0.4 to 0.6 of the four highest measured constants, those of Nb₂O₅, SrTa₂O₆, LaLuO₃ and a bismuth borate.", "electronic_dielectric_constant": 2.3, "static_dielectric_constant": 6.13, "mean_born_charges_e": {"K": 1.16, "Na": 1.05, "O": -1.63, "Si": 2.95}}, "run_times": ["r²SCAN+rVV10 relaxation, perturbation theory with a field and Allen–Feldman sums in our DFT code (99 atoms): 516 s on 16 vCPUs (AMD EPYC)."]}